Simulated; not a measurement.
{"series": "A molecule breaks one of a surface atom's bonds (the etchant: HF; the surface: amorphous SiO₂ with 4.1 OH per nm²; the site: 3; the bond: to *O (a back bond); the atom's end groups: (OH); the atom's bonds to the solid: 3)", "what_changes": "the proton's relay", "about": "These values are gathered from the members' own records, and the series may have further members that aren't given here. A pair of members is compared in the methods that have both. The methods disagree on it if two put it in opposite orders, each by more than any stated margin, and it's otherwise too close to tell if one is within that margin. Signs are counted likewise. A percentage is null where the mean size is within the margin. Agreement between methods doesn't show that they're right.", "quantities": [{"quantity": "the barrier from the lowest earlier minimum on the surface to the saddle, in eV", "methods_and_checks": ["Plane-wave PAW DFT on slabs in the DFT code, with no zero-point terms. A learned potential proposed the structures, r²SCAN+rVV10 converged them, and any other method is a single point on those. Where 17 saddles from the same search were set against experiments, mostly for small molecules on silicon and metals, r²SCAN+rVV10's energy from the gas was off by 0.38 eV on average (70% of their mean size), and too low in 16. Against seven measured activation energies of eliminations from silanes, halodisilanes and germanes in the gas, r²SCAN+rVV10 with zero-point terms was off by 0.18 eV on average (8%), and missed our mark on the changes between like reactions (0.28 eV off, or about 100% of their mean size). On those molecules ωB97M-V (7%) and CCSD(T) (5%) met our marks. The highest step of one atom's removal didn't predict the measured activation energies of eight whole etches of Si and SiO₂, and missed our mark. Three of those, all by halogens or their atoms, had a stage for which no path to a stable product was found, and the other five were off by 0.8 eV on average (about 80%). RPBE has no dispersion term, so can put a state that dispersion binds, as it does a large adsorbed molecule, far too high. The methods' agreement is therefore also counted without it. A value “on a cluster” is a hybrid's on the slab, corrected to the named method on a cluster that is cut from it, and so isn't independent of that hybrid's."], "members": [{"member": "HF", "note": "Its own record lists a doubt. It counts from an adsorbed form off the path, in which one gas lies 5.5 Å from the nearest of the surface's reacting atoms, and 0.56 eV of it in r²SCAN+rVV10 is only the rise from there to the path's start.", "r²SCAN+rVV10": 1.4, "CCSD(T) on a cluster": 1.59, "HSE06-D3(BJ)": 1.52, "rev-vdW-DF2": 1.41, "RPBE": 1.46, "ωB97M-V": 1.44}, {"member": "H₂O", "note": "Its own record lists a doubt. It counts from an adsorbed form off the path, in which one gas lies 5.3 Å from the nearest of the surface's reacting atoms, and 0.44 eV of it in r²SCAN+rVV10 is only the rise from there to the path's start.", "r²SCAN+rVV10": 1.05, "CCSD(T) on a cluster": 1.09, "HSE06-D3(BJ)": 1.21, "rev-vdW-DF2": 1.1, "RPBE": 1.45, "ωB97M-V": 1.0}, {"member": "NH₃", "note": "Its own record lists a doubt. Its path starts with one bond already parted, for which no saddle was located. In its adsorbed complex a proton is shared or has passed to a base.", "r²SCAN+rVV10": 0.77, "CCSD(T) on a cluster": 0.78, "HSE06-D3(BJ)": 0.92, "rev-vdW-DF2": 0.9, "RPBE": 1.28, "ωB97M-V": 0.77}, {"member": "a group of the surface", "note": "Only a later part of the step has a saddle."}, {"member": "none", "note": "Its own record lists a doubt.", "r²SCAN+rVV10": 1.41, "CCSD(T) on a cluster": 1.58, "HSE06-D3(BJ)": 1.55, "rev-vdW-DF2": 1.41, "RPBE": 1.57, "ωB97M-V": 1.46}], "agreement": {"margin": 0.03, "all methods but CCSD(T) on a cluster and RPBE": {"on_each_member's_sign": {"agree": 4, "disagree": 0}, "on_each_pair's_order": {"agree": 5, "disagree": 0, "too_close_to_tell": 1}}, "all methods": {"on_each_member's_sign": {"agree": 4, "disagree": 0}, "on_each_pair's_order": {"agree": 4, "disagree": 0, "too_close_to_tell": 2}}, "HSE06-D3(BJ) against r²SCAN+rVV10": {"on_each_member's_sign": {"agree": 4, "disagree": 0}, "on_each_pair's_order": {"agree": 5, "disagree": 0, "too_close_to_tell": 1}, "mean_difference": 0.143, "mean_absolute_difference_as_percent_of_the_mean_size": 12.3, "mean_absolute_difference_in_changes_between_members_as_percent_of_their_mean_size": 5.7}, "rev-vdW-DF2 against r²SCAN+rVV10": {"on_each_member's_sign": {"agree": 4, "disagree": 0}, "on_each_pair's_order": {"agree": 5, "disagree": 0, "too_close_to_tell": 1}, "mean_difference": 0.0475, "mean_absolute_difference_as_percent_of_the_mean_size": 4.1, "mean_absolute_difference_in_changes_between_members_as_percent_of_their_mean_size": 18.9}, "ωB97M-V against r²SCAN+rVV10": {"on_each_member's_sign": {"agree": 4, "disagree": 0}, "on_each_pair's_order": {"agree": 5, "disagree": 0, "too_close_to_tell": 1}, "mean_difference": 0.01, "mean_absolute_difference_as_percent_of_the_mean_size": 3.0, "mean_absolute_difference_in_changes_between_members_as_percent_of_their_mean_size": 15.0}, "CCSD(T) on a cluster against r²SCAN+rVV10": {"on_each_member's_sign": {"agree": 4, "disagree": 0}, "on_each_pair's_order": {"agree": 5, "disagree": 0, "too_close_to_tell": 1}, "mean_difference": 0.103, "mean_absolute_difference_as_percent_of_the_mean_size": 8.9, "mean_absolute_difference_in_changes_between_members_as_percent_of_their_mean_size": 29.5}, "RPBE against r²SCAN+rVV10": {"on_each_member's_sign": {"agree": 4, "disagree": 0}, "on_each_pair's_order": {"agree": 4, "disagree": 0, "too_close_to_tell": 2}, "mean_difference": 0.283, "mean_absolute_difference_as_percent_of_the_mean_size": 24.4, "mean_absolute_difference_in_changes_between_members_as_percent_of_their_mean_size": 70.0}}}, {"quantity": "the largest rise on the whole way from the reactants to the products, any desorption included, in eV", "methods_and_checks": ["Plane-wave PAW DFT on slabs in the DFT code, with no zero-point terms. A learned potential proposed the structures, r²SCAN+rVV10 converged them, and any other method is a single point on those. Where 17 saddles from the same search were set against experiments, mostly for small molecules on silicon and metals, r²SCAN+rVV10's energy from the gas was off by 0.38 eV on average (70% of their mean size), and too low in 16. Against seven measured activation energies of eliminations from silanes, halodisilanes and germanes in the gas, r²SCAN+rVV10 with zero-point terms was off by 0.18 eV on average (8%), and missed our mark on the changes between like reactions (0.28 eV off, or about 100% of their mean size). On those molecules ωB97M-V (7%) and CCSD(T) (5%) met our marks. The highest step of one atom's removal didn't predict the measured activation energies of eight whole etches of Si and SiO₂, and missed our mark. Three of those, all by halogens or their atoms, had a stage for which no path to a stable product was found, and the other five were off by 0.8 eV on average (about 80%). RPBE has no dispersion term, so can put a state that dispersion binds, as it does a large adsorbed molecule, far too high. The methods' agreement is therefore also counted without it. A value “on a cluster” is a hybrid's on the slab, corrected to the named method on a cluster that is cut from it, and so isn't independent of that hybrid's."], "members": [{"member": "HF", "note": "Its own record lists a doubt. It counts from an adsorbed form off the path, in which one gas lies 5.5 Å from the nearest of the surface's reacting atoms, and 0.56 eV of it in r²SCAN+rVV10 is only the rise from there to the path's start.", "r²SCAN+rVV10": 1.4, "CCSD(T) on a cluster": 1.59, "HSE06-D3(BJ)": 1.52, "rev-vdW-DF2": 1.41, "RPBE": 1.46, "ωB97M-V": 1.44}, {"member": "H₂O", "note": "Its own record lists a doubt. It counts from an adsorbed form off the path, in which one gas lies 5.3 Å from the nearest of the surface's reacting atoms, and 0.44 eV of it in r²SCAN+rVV10 is only the rise from there to the path's start. It includes the relay's own desorption. In r²SCAN+rVV10 its surface after the step lies 1.69 eV above the lowest product found, so a better way to the gas may need up to that much less.", "r²SCAN+rVV10": 1.46, "CCSD(T) on a cluster": 1.26, "HSE06-D3(BJ)": 1.53, "rev-vdW-DF2": 1.47, "RPBE": 1.45, "ωB97M-V": 1.27}, {"member": "NH₃", "note": "Its own record lists a doubt. Its path starts with one bond already parted, for which no saddle was located. In its adsorbed complex a proton is shared or has passed to a base. It includes the relay's own desorption. In r²SCAN+rVV10 its surface after the step lies 0.75 eV above the lowest product found, so a better way to the gas may need up to that much less.", "r²SCAN+rVV10": 0.91, "CCSD(T) on a cluster": 0.78, "HSE06-D3(BJ)": 1.01, "rev-vdW-DF2": 1.11, "RPBE": 1.28, "ωB97M-V": 0.77}, {"member": "a group of the surface", "note": "Only a later part of the step has a saddle."}, {"member": "none", "note": "Its own record lists a doubt.", "r²SCAN+rVV10": 1.41, "CCSD(T) on a cluster": 1.58, "HSE06-D3(BJ)": 1.55, "rev-vdW-DF2": 1.41, "RPBE": 1.57, "ωB97M-V": 1.46}], "agreement": {"margin": 0.03, "all methods but CCSD(T) on a cluster and RPBE": {"on_each_member's_sign": {"agree": 4, "disagree": 0}, "on_each_pair's_order": {"agree": 3, "disagree": 2, "too_close_to_tell": 1}}, "all methods": {"on_each_member's_sign": {"agree": 4, "disagree": 0}, "on_each_pair's_order": {"agree": 3, "disagree": 2, "too_close_to_tell": 1}}, "HSE06-D3(BJ) against r²SCAN+rVV10": {"on_each_member's_sign": {"agree": 4, "disagree": 0}, "on_each_pair's_order": {"agree": 3, "disagree": 0, "too_close_to_tell": 3}, "mean_difference": 0.108, "mean_absolute_difference_as_percent_of_the_mean_size": 8.3, "mean_absolute_difference_in_changes_between_members_as_percent_of_their_mean_size": 13.9}, "rev-vdW-DF2 against r²SCAN+rVV10": {"on_each_member's_sign": {"agree": 4, "disagree": 0}, "on_each_pair's_order": {"agree": 5, "disagree": 0, "too_close_to_tell": 1}, "mean_difference": 0.055, "mean_absolute_difference_as_percent_of_the_mean_size": 4.2, "mean_absolute_difference_in_changes_between_members_as_percent_of_their_mean_size": 36.1}, "ωB97M-V against r²SCAN+rVV10": {"on_each_member's_sign": {"agree": 4, "disagree": 0}, "on_each_pair's_order": {"agree": 3, "disagree": 2, "too_close_to_tell": 1}, "mean_difference": -0.06, "mean_absolute_difference_as_percent_of_the_mean_size": 8.1, "mean_absolute_difference_in_changes_between_members_as_percent_of_their_mean_size": 54.2}, "CCSD(T) on a cluster against r²SCAN+rVV10": {"on_each_member's_sign": {"agree": 4, "disagree": 0}, "on_each_pair's_order": {"agree": 3, "disagree": 2, "too_close_to_tell": 1}, "mean_difference": 0.0075, "mean_absolute_difference_as_percent_of_the_mean_size": 13.3, "mean_absolute_difference_in_changes_between_members_as_percent_of_their_mean_size": 88.6}, "RPBE against r²SCAN+rVV10": {"on_each_member's_sign": {"agree": 4, "disagree": 0}, "on_each_pair's_order": {"agree": 3, "disagree": 1, "too_close_to_tell": 2}, "mean_difference": 0.145, "mean_absolute_difference_as_percent_of_the_mean_size": 11.6, "mean_absolute_difference_in_changes_between_members_as_percent_of_their_mean_size": 74.7}}}, {"quantity": "the saddle's energy from the gas, in eV", "methods_and_checks": ["Plane-wave PAW DFT on slabs in the DFT code, with no zero-point terms. A learned potential proposed the structures, r²SCAN+rVV10 converged them, and any other method is a single point on those. Where 17 saddles from the same search were set against experiments, mostly for small molecules on silicon and metals, r²SCAN+rVV10's energy from the gas was off by 0.38 eV on average (70% of their mean size), and too low in 16. Against seven measured activation energies of eliminations from silanes, halodisilanes and germanes in the gas, r²SCAN+rVV10 with zero-point terms was off by 0.18 eV on average (8%), and missed our mark on the changes between like reactions (0.28 eV off, or about 100% of their mean size). On those molecules ωB97M-V (7%) and CCSD(T) (5%) met our marks. The highest step of one atom's removal didn't predict the measured activation energies of eight whole etches of Si and SiO₂, and missed our mark. Three of those, all by halogens or their atoms, had a stage for which no path to a stable product was found, and the other five were off by 0.8 eV on average (about 80%). RPBE has no dispersion term, so can put a state that dispersion binds, as it does a large adsorbed molecule, far too high. The methods' agreement is therefore also counted without it. A value “on a cluster” is a hybrid's on the slab, corrected to the named method on a cluster that is cut from it, and so isn't independent of that hybrid's."], "members": [{"member": "HF", "note": "Its own record lists a doubt.", "r²SCAN+rVV10": -0.06, "CCSD(T) on a cluster": 0.34, "HSE06-D3(BJ)": 0.16, "rev-vdW-DF2": 0.04, "RPBE": 0.64, "ωB97M-V": 0.17}, {"member": "H₂O", "note": "Its own record lists a doubt.", "r²SCAN+rVV10": -0.4, "CCSD(T) on a cluster": -0.09, "HSE06-D3(BJ)": -0.11, "rev-vdW-DF2": -0.25, "RPBE": 0.67, "ωB97M-V": -0.22}, {"member": "NH₃", "note": "Its own record lists a doubt. Its path starts with one bond already parted, for which no saddle was located. In its adsorbed complex a proton is shared or has passed to a base.", "r²SCAN+rVV10": -1.06, "CCSD(T) on a cluster": -0.77, "HSE06-D3(BJ)": -0.84, "rev-vdW-DF2": -0.92, "RPBE": 0.08, "ωB97M-V": -0.85}, {"member": "a group of the surface", "note": "Only a later part of the step has a saddle."}, {"member": "none", "note": "Its own record lists a doubt.", "r²SCAN+rVV10": 0.65, "CCSD(T) on a cluster": 0.93, "HSE06-D3(BJ)": 0.83, "rev-vdW-DF2": 0.7, "RPBE": 1.13, "ωB97M-V": 0.8}], "agreement": {"margin": 0.03, "all methods but CCSD(T) on a cluster and RPBE": {"on_each_member's_sign": {"agree": 3, "disagree": 1}, "on_each_pair's_order": {"agree": 6, "disagree": 0}}, "all methods": {"on_each_member's_sign": {"agree": 1, "disagree": 3}, "on_each_pair's_order": {"agree": 5, "disagree": 0, "too_close_to_tell": 1}}, "HSE06-D3(BJ) against r²SCAN+rVV10": {"on_each_member's_sign": {"agree": 3, "disagree": 1}, "on_each_pair's_order": {"agree": 6, "disagree": 0}, "mean_difference": 0.228, "mean_absolute_difference_as_percent_of_the_mean_size": 41.9, "mean_absolute_difference_in_changes_between_members_as_percent_of_their_mean_size": 6.0}, "rev-vdW-DF2 against r²SCAN+rVV10": {"on_each_member's_sign": {"agree": 3, "disagree": 1}, "on_each_pair's_order": {"agree": 6, "disagree": 0}, "mean_difference": 0.11, "mean_absolute_difference_as_percent_of_the_mean_size": 20.3, "mean_absolute_difference_in_changes_between_members_as_percent_of_their_mean_size": 6.2}, "ωB97M-V against r²SCAN+rVV10": {"on_each_member's_sign": {"agree": 3, "disagree": 1}, "on_each_pair's_order": {"agree": 6, "disagree": 0}, "mean_difference": 0.193, "mean_absolute_difference_as_percent_of_the_mean_size": 35.5, "mean_absolute_difference_in_changes_between_members_as_percent_of_their_mean_size": 4.9}, "CCSD(T) on a cluster against r²SCAN+rVV10": {"on_each_member's_sign": {"agree": 3, "disagree": 1}, "on_each_pair's_order": {"agree": 6, "disagree": 0}, "mean_difference": 0.32, "mean_absolute_difference_as_percent_of_the_mean_size": 59.0, "mean_absolute_difference_in_changes_between_members_as_percent_of_their_mean_size": 6.9}, "RPBE against r²SCAN+rVV10": {"on_each_member's_sign": {"agree": 1, "disagree": 3}, "on_each_pair's_order": {"agree": 5, "disagree": 0, "too_close_to_tell": 1}, "mean_difference": 0.848, "mean_absolute_difference_as_percent_of_the_mean_size": 156.2, "mean_absolute_difference_in_changes_between_members_as_percent_of_their_mean_size": 43.0}}}, {"quantity": "the adsorption energy, in eV", "methods_and_checks": ["Plane-wave PAW DFT on slabs in the DFT code, with no zero-point terms. A learned potential proposed the structures, r²SCAN+rVV10 converged them, and any other method is a single point on those. Where 17 saddles from the same search were set against experiments, mostly for small molecules on silicon and metals, r²SCAN+rVV10's energy from the gas was off by 0.38 eV on average (70% of their mean size), and too low in 16. Against seven measured activation energies of eliminations from silanes, halodisilanes and germanes in the gas, r²SCAN+rVV10 with zero-point terms was off by 0.18 eV on average (8%), and missed our mark on the changes between like reactions (0.28 eV off, or about 100% of their mean size). On those molecules ωB97M-V (7%) and CCSD(T) (5%) met our marks. The highest step of one atom's removal didn't predict the measured activation energies of eight whole etches of Si and SiO₂, and missed our mark. Three of those, all by halogens or their atoms, had a stage for which no path to a stable product was found, and the other five were off by 0.8 eV on average (about 80%). RPBE has no dispersion term, so can put a state that dispersion binds, as it does a large adsorbed molecule, far too high. The methods' agreement is therefore also counted without it. A value “on a cluster” is a hybrid's on the slab, corrected to the named method on a cluster that is cut from it, and so isn't independent of that hybrid's."], "members": [{"member": "HF", "note": "Its own record lists a doubt.", "r²SCAN+rVV10": -1.47, "CCSD(T) on a cluster": -1.25, "HSE06-D3(BJ)": -1.36, "rev-vdW-DF2": -1.37, "RPBE": -0.82, "ωB97M-V": -1.27}, {"member": "H₂O", "note": "Its own record lists a doubt.", "r²SCAN+rVV10": -1.45, "CCSD(T) on a cluster": -1.17, "HSE06-D3(BJ)": -1.33, "rev-vdW-DF2": -1.34, "RPBE": -0.78, "ωB97M-V": -1.22}, {"member": "NH₃", "note": "Its own record lists a doubt. Its path starts with one bond already parted, for which no saddle was located. In its adsorbed complex a proton is shared or has passed to a base.", "r²SCAN+rVV10": -1.83, "CCSD(T) on a cluster": -1.55, "HSE06-D3(BJ)": -1.76, "rev-vdW-DF2": -1.81, "RPBE": -1.2, "ωB97M-V": -1.63}, {"member": "a group of the surface", "note": "Its own record lists a doubt. Its path starts with one bond already parted, for which no saddle was located.", "r²SCAN+rVV10": -0.76, "CCSD(T) on a cluster": -0.65, "HSE06-D3(BJ)": -0.72, "rev-vdW-DF2": -0.72, "RPBE": -0.44, "ωB97M-V": -0.66}, {"member": "none", "note": "Its own record lists a doubt.", "r²SCAN+rVV10": -0.76, "CCSD(T) on a cluster": -0.65, "HSE06-D3(BJ)": -0.72, "rev-vdW-DF2": -0.72, "RPBE": -0.44, "ωB97M-V": -0.66}], "agreement": {"margin": 0.03, "all methods but CCSD(T) on a cluster and RPBE": {"on_each_member's_sign": {"agree": 5, "disagree": 0}, "on_each_pair's_order": {"agree": 8, "disagree": 0, "too_close_to_tell": 2}}, "all methods": {"on_each_member's_sign": {"agree": 5, "disagree": 0}, "on_each_pair's_order": {"agree": 8, "disagree": 0, "too_close_to_tell": 2}}, "HSE06-D3(BJ) against r²SCAN+rVV10": {"on_each_member's_sign": {"agree": 5, "disagree": 0}, "on_each_pair's_order": {"agree": 8, "disagree": 0, "too_close_to_tell": 2}, "mean_difference": 0.076, "mean_absolute_difference_as_percent_of_the_mean_size": 6.1, "mean_absolute_difference_in_changes_between_members_as_percent_of_their_mean_size": 8.1}, "rev-vdW-DF2 against r²SCAN+rVV10": {"on_each_member's_sign": {"agree": 5, "disagree": 0}, "on_each_pair's_order": {"agree": 8, "disagree": 0, "too_close_to_tell": 2}, "mean_difference": 0.062, "mean_absolute_difference_as_percent_of_the_mean_size": 4.9, "mean_absolute_difference_in_changes_between_members_as_percent_of_their_mean_size": 8.4}, "ωB97M-V against r²SCAN+rVV10": {"on_each_member's_sign": {"agree": 5, "disagree": 0}, "on_each_pair's_order": {"agree": 8, "disagree": 0, "too_close_to_tell": 2}, "mean_difference": 0.166, "mean_absolute_difference_as_percent_of_the_mean_size": 13.2, "mean_absolute_difference_in_changes_between_members_as_percent_of_their_mean_size": 12.6}, "CCSD(T) on a cluster against r²SCAN+rVV10": {"on_each_member's_sign": {"agree": 5, "disagree": 0}, "on_each_pair's_order": {"agree": 8, "disagree": 0, "too_close_to_tell": 2}, "mean_difference": 0.2, "mean_absolute_difference_as_percent_of_the_mean_size": 15.9, "mean_absolute_difference_in_changes_between_members_as_percent_of_their_mean_size": 17.9}, "RPBE against r²SCAN+rVV10": {"on_each_member's_sign": {"agree": 5, "disagree": 0}, "on_each_pair's_order": {"agree": 8, "disagree": 0, "too_close_to_tell": 2}, "mean_difference": 0.518, "mean_absolute_difference_as_percent_of_the_mean_size": 41.3, "mean_absolute_difference_in_changes_between_members_as_percent_of_their_mean_size": 36.1}}}, {"quantity": "the reaction energy, in eV", "methods_and_checks": ["Plane-wave PAW DFT on slabs in the DFT code, with no zero-point terms. A learned potential proposed the structures, r²SCAN+rVV10 converged them, and any other method is a single point on those. Where 17 saddles from the same search were set against experiments, mostly for small molecules on silicon and metals, r²SCAN+rVV10's energy from the gas was off by 0.38 eV on average (70% of their mean size), and too low in 16. Against seven measured activation energies of eliminations from silanes, halodisilanes and germanes in the gas, r²SCAN+rVV10 with zero-point terms was off by 0.18 eV on average (8%), and missed our mark on the changes between like reactions (0.28 eV off, or about 100% of their mean size). On those molecules ωB97M-V (7%) and CCSD(T) (5%) met our marks. The highest step of one atom's removal didn't predict the measured activation energies of eight whole etches of Si and SiO₂, and missed our mark. Three of those, all by halogens or their atoms, had a stage for which no path to a stable product was found, and the other five were off by 0.8 eV on average (about 80%). RPBE has no dispersion term, so can put a state that dispersion binds, as it does a large adsorbed molecule, far too high. The methods' agreement is therefore also counted without it. A value “on a cluster” is a hybrid's on the slab, corrected to the named method on a cluster that is cut from it, and so isn't independent of that hybrid's. A relay comes back unchanged, so it can't change this energy. Any differences here only show which forms of the surface and the product each case's search found."], "members": [{"member": "HF", "note": "Its own record lists a doubt. It's to the lowest product found, which is at another bond or site than the path. The path's own is -1.09 eV in r²SCAN+rVV10.", "r²SCAN+rVV10": -1.68, "CCSD(T) on a cluster": -1.61, "HSE06-D3(BJ)": -1.56, "rev-vdW-DF2": -1.55, "RPBE": -1.27, "ωB97M-V": -1.64}, {"member": "H₂O", "note": "Its own record lists a doubt. It's to the lowest product found, which is at another bond or site than the path. The path's own is +0.01 eV in r²SCAN+rVV10.", "r²SCAN+rVV10": -1.68, "CCSD(T) on a cluster": -1.61, "HSE06-D3(BJ)": -1.56, "rev-vdW-DF2": -1.55, "RPBE": -1.27, "ωB97M-V": -1.64}, {"member": "NH₃", "note": "Its own record lists a doubt. In its adsorbed complex a proton is shared or has passed to a base. It's to the lowest product found, which is at another bond or site than the path. The path's own is -0.92 eV in r²SCAN+rVV10.", "r²SCAN+rVV10": -1.68, "CCSD(T) on a cluster": -1.61, "HSE06-D3(BJ)": -1.56, "rev-vdW-DF2": -1.55, "RPBE": -1.27, "ωB97M-V": -1.64}, {"member": "a group of the surface", "note": "Its own record lists a doubt. It's to the lowest product found, which is at another bond or site than the path. The path's own is +0.10 eV in r²SCAN+rVV10.", "r²SCAN+rVV10": -1.66, "CCSD(T) on a cluster": -1.58, "HSE06-D3(BJ)": -1.54, "rev-vdW-DF2": -1.53, "RPBE": -1.25, "ωB97M-V": -1.61}, {"member": "none", "note": "Its own record lists a doubt. It's to the lowest product found. The path's own is -1.16 eV in r²SCAN+rVV10.", "r²SCAN+rVV10": -1.66, "CCSD(T) on a cluster": -1.58, "HSE06-D3(BJ)": -1.54, "rev-vdW-DF2": -1.53, "RPBE": -1.25, "ωB97M-V": -1.61}], "agreement": {"margin": 0.03, "all methods but CCSD(T) on a cluster and RPBE": {"on_each_member's_sign": {"agree": 5, "disagree": 0}, "on_each_pair's_order": {"agree": 0, "disagree": 0, "too_close_to_tell": 10}}, "all methods": {"on_each_member's_sign": {"agree": 5, "disagree": 0}, "on_each_pair's_order": {"agree": 0, "disagree": 0, "too_close_to_tell": 10}}, "HSE06-D3(BJ) against r²SCAN+rVV10": {"on_each_member's_sign": {"agree": 5, "disagree": 0}, "on_each_pair's_order": {"agree": 0, "disagree": 0, "too_close_to_tell": 10}, "mean_difference": 0.12, "mean_absolute_difference_as_percent_of_the_mean_size": 7.2, "mean_absolute_difference_in_changes_between_members_as_percent_of_their_mean_size": null}, "rev-vdW-DF2 against r²SCAN+rVV10": {"on_each_member's_sign": {"agree": 5, "disagree": 0}, "on_each_pair's_order": {"agree": 0, "disagree": 0, "too_close_to_tell": 10}, "mean_difference": 0.13, "mean_absolute_difference_as_percent_of_the_mean_size": 7.8, "mean_absolute_difference_in_changes_between_members_as_percent_of_their_mean_size": null}, "ωB97M-V against r²SCAN+rVV10": {"on_each_member's_sign": {"agree": 5, "disagree": 0}, "on_each_pair's_order": {"agree": 0, "disagree": 0, "too_close_to_tell": 10}, "mean_difference": 0.044, "mean_absolute_difference_as_percent_of_the_mean_size": 2.6, "mean_absolute_difference_in_changes_between_members_as_percent_of_their_mean_size": null}, "CCSD(T) on a cluster against r²SCAN+rVV10": {"on_each_member's_sign": {"agree": 5, "disagree": 0}, "on_each_pair's_order": {"agree": 0, "disagree": 0, "too_close_to_tell": 10}, "mean_difference": 0.074, "mean_absolute_difference_as_percent_of_the_mean_size": 4.4, "mean_absolute_difference_in_changes_between_members_as_percent_of_their_mean_size": null}, "RPBE against r²SCAN+rVV10": {"on_each_member's_sign": {"agree": 5, "disagree": 0}, "on_each_pair's_order": {"agree": 0, "disagree": 0, "too_close_to_tell": 10}, "mean_difference": 0.41, "mean_absolute_difference_as_percent_of_the_mean_size": 24.5, "mean_absolute_difference_in_changes_between_members_as_percent_of_their_mean_size": null}}}]}